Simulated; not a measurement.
{"title": "Selective deposition: the packing of a layer of aniline on bare RuO₂(110)", "series": [{"series": "Selective deposition: a layer of aniline on each surface", "what_changes": "the surface"}, {"series": "Selective deposition: a layer of each inhibitor on bare RuO₂(110)", "what_changes": "the inhibitor"}], "layer": "a layer of C₆H₆N and H from aniline, held by N–Ru and C–Ru bonds", "equation": "aniline → C₆H₆N* + H*", "notation": "A star marks what is bound to the surface. The bonds to the face that are named or listed are only those of each molecule's largest fragment.", "method": {"slab": "The slab was cut from the bulk crystal, with 3 trilayers. The lowest is held at the bulk's places. For this record DFT relaxed all but the 36 held atoms of the slab's 108 (Ru₃₆O₇₂), in a periodic cell of 11.25 by 11.25 Å at 112° (1.18 nm²) that is 27.5 Å high.", "dft": "Plane-wave PAW DFT, with a cutoff of 540 eV (around which the plane waves fade out), a 2×2 mesh of k-points shifted from Γ by 0.5 and 0.5 of a step, Gaussian smearing of 0.2 eV and a dipole correction. Each gas is one molecule in a box, at the same cutoff. Structures were converged on r²SCAN+rVV10's own forces, nearly always to 0.04 eV/Å, and to 0.1 unless a doubt says otherwise, by our optimiser, in which a learned potential only chooses the next point. Each energy is then a single point with a search for lower electronic states, magnetic ones included. That search keeps the slab's magnetic order.", "form": "Its form is the product of a first reaction on the clean face: scission of its N–H bond.", "search": "Molecules were added one at a time, from 309 starts in all, which the potential PET-MAD (PET-MAD-S 1.6, learned from r²SCAN without spin), with D3(BJ) added, relaxed and ranked. The molecules could change their sites, and evenly spaced starts were tried too. The best were also annealed from 450 K with a second learned potential. At each listed coverage DFT took a few steps from the best few of each search, and relaxed the lowest. A lower packing may exist."}, "known_errors": ["This method's transition states missed our check against measurements: r²SCAN+rVV10 put 18 of 19, mostly of small molecules on silicon and metals, lower against the gas than experiments do, and was off by 0.38 eV on average (76% of their mean size, or 3.7 decades in a rate at 250 °C), and rev-vdW-DF2 by 0.30 eV (59%). A second check judged r²SCAN+rVV10's mean errors by pass marks that we fixed beforehand. Its measurements are mostly of small molecules, and its desorptions mostly of weakly bound ones, near 200 K. The 55 free-energy barriers to desorption from metals were 22% off, mostly too high, which passes, but is no better than guessing one value for all (rev-vdW-DF2 was 30% off, mostly too low, and misses). Without Au and Ag r²SCAN+rVV10's error is 32%, which would miss. The 31 on bare oxides and graphite were 18% off, which passes (rev-vdW-DF2 was 29% off, and misses). The 20 prefactors of desorption were 1.5 decades off, mostly too high, which only just passes, but is no better than guessing one value for all. The 16 free-energy barriers to a first reaction on metals were 26% off, mostly too low, which misses (rev-vdW-DF2 was 26% off, mostly too low, and misses). The 14 free-energy barriers to a layer's decomposition on metals were 51% off, mostly too high, which misses, and is no better than guessing one value for all (rev-vdW-DF2 was 50% off, and misses). The worst was four times too high, in a perfect layer that left its fragments no free site, and 3 more layers gave no value. The 10 chances that a precursor reacts at a collision were 4.2 decades off, too high in 8, which misses, and is no better than guessing one value for all (rev-vdW-DF2 was 4.0 decades off, too high in 8, and misses). About half of those references are our estimates from the dose that saturates a face, whereas the calculation is for its best site. The 12 chances that H₂ or CH₄ reacts at a collision with a metal were 1.6 decades off, too high in 12, which passes (rev-vdW-DF2 was 1.0 decades off, too high in 10, and passes). The 43 full layers' densities were 27% off, which misses. On metals the outcome was right for 42 of 43 molecules that react on heating, and 18 of 27 that leave whole, which misses. Another 5 of its slowest cases hadn't ended. No rate was checked for a precursor of Mo, Ru or Hf, on a native oxide, or for any precursor on a layer.", "Of 30 random early layers that were searched again, twice as hard and from another seed, 28 (nine on conductors) were compared in r²SCAN+rVV10, as the other two had since been given another form. The full layer's count changed in 10 (36%), by one molecule in seven and by two in three, so its density is rough. At the same coverage the mean energy of adding moved by 0.05 eV on average (4% of its mean size), either way. The first molecule's moved by over 0.1 eV in five, and by 0.69 eV (32%) at most.", "This slab's lowest state is magnetic in r²SCAN+rVV10, and more weakly so in RPBE, which wasn't checked against a measurement.", "Every molecule takes one form, that of the first on the clean face, and counts only if it lies about as close to the face as that. Later reactions, such as further bonds to the face or cross-links, are left out, as are the barriers to adding each molecule. The cell holds a whole number of molecules, so the density comes in steps of 0.85 per nm². A real layer has disorder and gaps that so small a cell can't show.", "Energies are electronic ones, extrapolated to no smearing, with no zero-point, thermal or entropy terms and no spin–orbit coupling. They hold for this slab and coverage, and the slab's size wasn't varied for this case.", "These are calculated steps on ideal slabs, and no forecast of whether or where a film grows, even where the methods agree. A rule that we built on such steps called 22 of 50 published cases of selective deposition rightly (44%), where always saying “no selectivity” gets 25."], "doubts": ["Some of these results are doubtful; see the notes after them."], "coverages": {"about": "An energy of adding is the equation's, for each molecule that was added since the row before, and is negative where that is favourable. Heights are those of each molecule's top atom above the clean face's four highest heavy atoms. The hidden share and the widest opening (a circle's diameter) are of the molecules' van der Waals spheres, seen from straight above. The spacing is the mean distance to the nearest molecule's foot. Charges are Bader's, for each molecule's largest fragment. All but the energies are r²SCAN+rVV10's.", "in_order": [{"molecules": 0, "per_nm2": 0.0, "dipole_e_Å": 0.08, "cell's_moment_muB": 10.2, "work_function_eV": 5.67}, {"molecules": 1, "per_nm2": 0.9, "energy_of_adding_eV": {"r²SCAN+rVV10": -2.38, "rev-vdW-DF2": -2.23, "optB88-vdW": -2.39, "RPBE": -0.55}, "bonds_to_the_face": {"N–Ru": {"for_each_molecule": 1.0, "mean_Å": 2.03}, "C–Ru": {"for_each_molecule": 1.0, "mean_Å": 2.44}}, "heights_Å": [3.5], "spacing_Å": 11.3, "hidden_share": 0.33, "widest_opening_Å": 6.6, "charge_e": -0.18, "protons_on_the_face": {"O–H": 1}, "dipole_e_Å": 0.57, "cell's_moment_muB": 9.5, "work_function_eV": 4.92}, {"molecules": 2, "per_nm2": 1.7, "is": "the full layer", "bonds_to_the_face": {"N–Ru": {"for_each_molecule": 1.0, "mean_Å": 2.03}, "C–Ru": {"for_each_molecule": 1.0, "mean_Å": 2.45}}, "heights_Å": [3.6, 3.6], "spacing_Å": 6.3, "hidden_share": 0.63, "widest_opening_Å": 4.3, "charge_e": -0.24, "protons_on_the_face": {"O–H": 2}, "dipole_e_Å": 0.8, "cell's_moment_muB": 8.6, "work_function_eV": 4.57}, {"molecules": 3, "per_nm2": 2.6, "is": "one more than the full layer", "bonds_to_the_face": {"N–Ru": {"for_each_molecule": 1.0, "mean_Å": 1.99}}, "hydrogen_bonds": {"the face's O–H to its N": {"for_each_molecule": 0.3, "mean_Å": 2.27}, "its N–H to the face's O": {"for_each_molecule": 0.3, "mean_Å": 2.0}}, "heights_Å": [3.7, 3.8, 3.9], "spacing_Å": 6.1, "hidden_share": 0.85, "widest_opening_Å": 1.8, "charge_e": -0.22, "protons_on_the_face": {"O–H": 3}, "dipole_e_Å": 0.9, "cell's_moment_muB": 8.1, "work_function_eV": 4.42}]}, "full_layer": {"criterion": "By our own criterion the layer is full once further molecules would each gain over 0.6 eV less than the first, on average. That is, roughly and within bounds of our own, how much more weakly a molecule could bind and still be taken up and stay at 200 °C.", "molecules": 2, "per_nm2": 1.7, "count_by_each_method_among_the_listed_coverages": {"r²SCAN+rVV10": 2, "rev-vdW-DF2": 2, "optB88-vdW": 3, "RPBE": 2}}, "values": [{"quantity": "the energy of adding the first molecule", "eV": {"r²SCAN+rVV10": -2.38, "rev-vdW-DF2": -2.23, "optB88-vdW": -2.39, "RPBE": -0.55}}, {"quantity": "the mean energy of adding a molecule, up to the full layer", "eV": {"r²SCAN+rVV10": -2.35, "rev-vdW-DF2": -2.27, "optB88-vdW": -2.44, "RPBE": -0.57}}], "notes": ["On a 3×3 mesh of k-points, r²SCAN+rVV10 moves the first molecule's energy by -0.02 eV (1%).", "On a 3×3 mesh of k-points, r²SCAN+rVV10 moves the full layer's mean energy by -0.02 eV (1%).", "In optB88-vdW the atoms' moments differ much from r²SCAN+rVV10's in the clean slab, the cell with 1 molecule, the cell with 2 molecules, the cell with 3 molecules and the layer with a hole.", "In rev-vdW-DF2 the atoms' moments differ much from r²SCAN+rVV10's in the clean slab, the cell with 1 molecule, the cell with 2 molecules, the cell with 3 molecules and the layer with a hole.", "In RPBE the atoms' moments differ much from r²SCAN+rVV10's in the clean slab, the cell with 1 molecule, the cell with 2 molecules, the cell with 3 molecules and the layer with a hole."], "structure": {"about": "The full layer as r²SCAN+rVV10 relaxed it, in Å, without the hydrogens on carbon. The vacuum lies along +z.", "cell_in_the_plane": [[11.25, 0.0], [-4.16, 10.45]], "molecules": ["N 1.61 2.76 15.57; C 0.84 3.72 16.17; C -0.55 3.88 15.88; C -1.29 4.89 16.52; C -0.69 5.78 17.39; C 0.66 5.61 17.69; C 1.41 4.61 17.11; H 2.54 2.76 15.97; H 0.46 0.72 15.42", "N 2.95 9.49 15.57; C 4.12 9.13 16.17; C 4.78 7.89 15.88; C 6.00 7.58 16.52; C 6.60 8.46 17.39; C 5.94 9.66 17.69; C 4.73 9.99 17.11; H 2.60 10.36 15.97; H 1.48 7.66 15.42"], "atoms_of_the_face_that_they_are_bonded_to": "Ru -0.80 4.33 13.49; Ru 5.30 7.83 13.49; Ru 1.74 2.60 13.55; Ru 2.74 9.54 13.55; O 1.01 6.99 14.89; O 0.01 0.04 14.89"}, "notes_on_the_results": {"doubts": ["By r²SCAN+rVV10's rates aniline → C₆H₆N* + H* (by scission of one of its C–H bonds) is likelier than this form, but left much more of the face open in the potential's search."]}, "run_times": ["search for a layer's packing with the learned potential PET-MAD and D3(BJ), 14 runs (122 to 178 atoms): 393 to 1,037 s each on 32 vCPUs (AMD EPYC, Intel Xeon).", "r²SCAN+rVV10 relaxation, with the learned potential PET-MAD choosing the steps, 3 runs (108 to 122 atoms): 481 to 1,081 s each on 16 vCPUs (AMD EPYC).", "r²SCAN+rVV10 single point, with a search for lower electronic states, 7 runs (108 to 164 atoms): 379 to 1,160 s each on 16 vCPUs (AMD EPYC, Intel Xeon).", "anneals by molecular dynamics, and relaxations with a learned potential, and not DFT, 4 runs (122 to 164 atoms): 106 to 151 s each on one shared H100.", "r²SCAN+rVV10 start of a relaxation, with the learned potential PET-MAD choosing the steps, 20 runs (122 to 164 atoms): 684 to 3,391 s each on 16 vCPUs (AMD EPYC, Intel Xeon).", "r²SCAN+rVV10 relaxation of a molecule in the DFT code, with the learned potential PET-MAD choosing the steps (14 atoms): 20 s on 8 vCPUs (AMD EPYC).", "r²SCAN+rVV10 single point of a molecule in the DFT code, with a search for lower electronic states (14 atoms): 36 s on 8 vCPUs (AMD EPYC).", "search for a layer's weakest molecule with the learned potential PET-MAD and D3(BJ) (136 atoms): 36 s on 16 vCPUs (Intel Xeon).", "rev-vdW-DF2 single point, with a search for lower electronic states, 4 runs (108 to 150 atoms): 812 to 2,221 s each on 16 vCPUs (AMD EPYC, Intel Xeon).", "optB88-vdW single point, with a search for lower electronic states, 4 runs (108 to 150 atoms): 580 to 1,920 s each on 16 vCPUs (AMD EPYC, Intel Xeon).", "RPBE single point, with a search for lower electronic states, 4 runs (108 to 150 atoms): 563 to 820 s each on 16 vCPUs (AMD EPYC, Intel Xeon).", "rev-vdW-DF2 single point of a molecule in the DFT code, with a search for lower electronic states (14 atoms): 19 s on 8 vCPUs (AMD EPYC).", "optB88-vdW single point of a molecule in the DFT code, with a search for lower electronic states (14 atoms): 20 s on 8 vCPUs (AMD EPYC).", "RPBE single point of a molecule in the DFT code, with a search for lower electronic states (14 atoms): 21 s on 8 vCPUs (Intel Xeon).", "r²SCAN+rVV10 single point, with a search for lower electronic states, 3 runs (108 to 136 atoms): 392 to 508 s each on 32 vCPUs (AMD EPYC, Intel Xeon)."]}